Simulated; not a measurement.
{"formula": "Ta2Al", "space_group": "P4_2/mnm", "property": "vacancy", "of": {"defect": "Ta vacancy", "site": ["Ta", "8j", 0.1814, 0.1814, 0.2518], "charge": 0}, "method": {"name": "r²SCAN supercell, relaxed in a fixed cell", "program": "dft", "known_error": "In 25 pure metals the vacancy's energy was 0.3 eV from the measured one on average and up to 1.1 eV off; no alloy or metallic compound was checked, and of magnetic compounds only two oxides, whose O vacancies were 0.3 and 0.9 eV too high."}, "notes": ["It is in a supercell of 60 atoms that repeats every 10.4 Å.", "In the compound the chemical potential of Ta is at most its element's, and wherever it is lower, the vacancy costs less by as much.", "An element's sites are numbered in the order in which the structure lists them.", "The values leave out spin–orbit coupling."], "caution": "The crystal's structure or ground state is in some doubt; see the notes after the results.", "values": {"formation_energy_with_its_atom_put_in_its_element_eV": 3.03, "the_same_with_no_atom_moved_eV": 3.35, "element_as": "bcc Ta (space group Im-3m)", "change_of_net_moment_muB": 0.0}, "structure": {"cell": {"a": 9.904, "c": 5.188}, "sites": [["Ta", "4f", 0.3979, 0.3979, 0], ["Ta", "8i", 0.1291, 0.4644, 0], ["Ta", "8j", 0.1814, 0.1814, 0.2518], ["Al", "2a", 0, 0, 0], ["Al", "8i", 0.0664, 0.7377, 0]], "relaxed_in": "r²SCAN", "starting_structure": "a calculated one from the Materials Project"}, "ground_state": {"method": "r²SCAN", "program": "dft", "energy_above_hull_meV_per_atom": 0, "magnetic_order": "none"}, "notes_on_the_results": {"notes": ["Of the sites that DFT relaxed, the cheapest is Ta3.", "Relaxing moves the nearest atoms: 2 Ta by 0.18 Å inwards on average; 5 Al by under 0.01 Å on average.", "A learned potential (PET-OMat) gave DFT its first guesses, and found no other low minimum by pushing the atoms around this vacancy. Also relaxed: Ta1, 0.22 eV higher (its largest move is Ta's 0.16 Å); Ta2, 0.69 eV higher (its largest move is Ta's 0.14 Å). That comparison is only on the relaxation's coarser k-points.", "The remaining notes are on the crystal's structure and ground state.", "Learned potentials relaxed some other structures of this formula and put them higher, and DFT didn't calculate them, so one may still be lower."]}, "run_times": {"this_property": ["The learned potential PET-OMat, relaxations of a supercell with a vacancy (59 atoms, 3 defect positions): 23 s on 16 vCPUs (AMD EPYC).", "r²SCAN relaxation in a fixed cell, 4 runs (3×3×3 k-mesh): from 62 s to 69 s (both of those: 59 atoms, 5 steps) on 16 vCPUs (AMD EPYC), summing to 4.4 min.", "r²SCAN single point, 11 runs: from 22 s (30 atoms, 320 k-points) to 3.0 min (59 atoms, 160 k-points) on 16 vCPUs (AMD EPYC), summing to 15 min.", "r²SCAN single point (30 atoms, 54 k-points): 17 s on 4 vCPUs (AMD EPYC).", "Together these used 5.3 vCPU-hours.", "Its runs, timed or not, include those on the perfect crystal, but not any shared ones behind its element's energy."]}}